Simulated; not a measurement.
{"material": "amorphous SiO₂/largely crystalline HfO₂ with an oxide layer of 50% Ca and 50% Sr", "family": "dipole layers between amorphous silica and largely crystalline hafnia", "design": {"dopant": "Sr", "codopant": "Ca", "share": 50}, "added_cations_1e14_per_cm2": {"Ca": 3.63, "Sr": 3.63}, "method": "Learned potentials made this structure. NEP89 quenched the two films, and PET-MAD relaxed them, and then, with every mass set to 25 u, melted the middle of the stack at 5000 K, held it at 3200 K for 4.5 ps, cooled it to 1400 K in 9 ps and then to 100 K, and relaxed it. r²SCAN at 500 eV (PAW, Γ point, dipole correction) then relaxed it for up to 12 steps, towards 0.12 eV/Å. Atoms tagged 0 stayed where the potentials put them, and those tagged 2 moved as one body. The undoped stacks' and crystalline oxides' values were calculated beforehand in the DFT code, with the same PAW files. A threshold shift is the vacuum step of a blank, which is the same stack with a layer of HfO₂, less this stack's.", "check_against_measurements": "This method missed its check: for six elements, differences between mean shifts were 0.32 V off, where 0.25 was allowed and predicting no change gives 0.44. That supports a large change's direction, and not its size. The other quantities are unchecked. No measured shift was compared for Ca. Measured with Sr alone, in other stacks: the most negative of five caps of unknown dose (Kirsch et al., Applied Physics Letters, 2008), whose shifts were 0.25 to 0.6 V in size (Sivasubramani et al., VLSI Symposium 2007).", "limits": "There is no silicon channel, gate metal or fixed charge, and the layer was put at the interface by hand. The potentials have no explicit long-range electrostatics. PET-MAD's energies favour large dipoles more than r²SCAN's do, so it probably exaggerates differences between layers. The slab's free faces can set its gap. The melt's height is fixed by an assumed volume for each oxide, which the added thickness mostly repeats.", "note": "This is one small glass. Its step scatters from glass to glass by 0.6 to 1.2 V, depending on the layer, so only the mean of many is a prediction. A state's shares are as the DFT code divides it among the atoms, and another division would give other shares.", "zero_of_the_shifts": "The blank only adds HfO₂ to HfO₂, which should shift nothing, yet its vacuum step lies 0.26 ± 0.05 V from that of the stack with no layer, for an unknown cause. So the zero of these shifts is unsure by about that much, and those from the blank were mostly more negative than the measured ones.", "threshold_shift_of_all_cells_V": {"mean": -1.178, "standard_error": 0.075, "cells": 127, "mean_from_the_stack_with_no_layer": -0.917}, "r2SCAN": {"vacuum_step_hafnia_less_silica_eV": -1.778, "slab_gap_eV": 4.052, "highest_filled_state_shares": {"O": 0.95, "Si": 0.03, "Hf": 0.0, "Ca": 0.01, "Sr": 0.01}, "lowest_empty_state_shares": {"O": 0.4, "Si": 0.0, "Hf": 0.6, "Ca": 0.0, "Sr": 0.0}, "threshold_shift_V": 0.097, "largest_force_left_eV_per_angstrom": 0.101, "dopants": {"Ca": {"effective_coordination_number": 4.47, "oxygen_bond_angstrom": 2.304, "share_of_its_oxygens_on_Si": 0.82, "share_of_its_oxygens_on_Hf": 0.24}, "Sr": {"effective_coordination_number": 5.41, "oxygen_bond_angstrom": 2.542, "share_of_its_oxygens_on_Si": 0.67, "share_of_its_oxygens_on_Hf": 0.43}}, "Si_O_Si_bridges": 42, "oxygens_on_one_Si": 13, "O_O_bonds": 0}, "structure_from_the_learned_potentials": {"cell_angstrom": [10.5, 10.5, 29.0], "elements": "O O Si O O Si O Si Si O O O Si O O O O O O O O O O Si O O O O O Si Si O Si Si O O O O Si O O O O Si Si O Si Si Si O O Si Si O Si O O O Si O O O Si O Si O O Si O O O Si O O Hf O O O Hf O Hf O O O O O O Hf O O Hf O O O O O Hf O Hf O Hf O Hf O Hf Hf O Hf Hf Hf O Hf O O Hf O O Hf O Hf O Hf O O O O O O O O Hf Hf O Hf O O O O Hf O Hf O O O Ca O O O Sr Ca O O Sr Ca O Sr O Sr Ca O", "tags": "1011100100000111101111000110011001011110001000101000001011010010000110101212212112111221121111211222112222122221212121221122122111121112222112121111111111111111", "positions_angstrom": [[7.124, 7.006, 11.768], [4.267, 9.809, 8.828], [2.045, 1.07, 11.617], [10.465, 3.226, 13.572], [2.349, 2.541, 12.276], [1.011, 0.326, 6.781], [6.202, 9.382, 6.907], [6.882, 10.338, 11.658], [4.406, 6.244, 7.249], [1.91, 1.123, 5.679], [3.037, 5.492, 7.64], [6.726, 3.792, 5.22], [10.164, 8.204, 6.668], [1.082, 6.548, 10.07], [6.88, 0.204, 13.211], [2.814, 0.072, 12.715], [8.326, 2.823, 11.749], [7.624, 4.59, 7.638], [2.304, 8.979, 10.364], [6.071, 9.062, 11.042], [4.025, 4.104, 16.321], [2.838, 1.029, 10.204], [8.337, 10.475, 7.898], [10.288, 6.881, 9.209], [7.386, 8.302, 8.946], [1.908, 4.109, 9.412], [8.373, 9.539, 11.292], [5.408, 3.419, 7.501], [9.9, 5.67, 8.203], [1.923, 9.97, 14.045], [6.576, 6.811, 13.357], [10.489, 1.35, 7.486], [3.357, 1.663, 6.206], [2.024, 5.285, 10.562], [8.288, 2.269, 6.566], [1.133, 4.818, 11.914], [3.439, 5.826, 10.953], [2.87, 6.275, 15.18], [7.641, 8.151, 10.607], [9.252, 4.658, 5.716], [2.946, 2.609, 7.487], [0.332, 9.541, 6.055], [2.993, 8.811, 14.533], [2.288, 4.052, 7.815], [7.985, 3.82, 6.248], [8.599, 2.178, 9.202], [7.548, 2.465, 10.415], [4.647, 9.438, 7.287], [2.768, 10.135, 9.368], [0.233, 6.815, 6.033], [1.908, 10.267, 8.005], [6.268, 4.406, 8.491], [8.918, 1.454, 7.804], [4.84, 5.424, 5.883], [2.631, 4.768, 15.754], [10.433, 8.205, 8.282], [0.503, 0.731, 11.49], [6.576, 3.72, 9.914], [7.622, 9.087, 7.561], [9.184, 7.269, 10.386], [4.16, 0.255, 6.434], [5.475, 5.844, 8.458], [1.409, 3.648, 13.012], [4.175, 7.852, 7.04], [10.364, 5.351, 6.671], [8.543, 8.26, 6.508], [1.026, 4.237, 6.814], [3.889, 7.518, 14.911], [6.866, 5.238, 13.609], [4.233, 2.712, 5.29], [6.655, 1.124, 10.681], [5.255, 3.833, 5.905], [8.163, 0.9, 19.346], [6.756, 0.749, 23.72], [6.938, 2.524, 19.681], [6.759, 4.248, 23.73], [1.505, 0.747, 23.721], [8.359, 9.286, 17.941], [2.8, 9.489, 23.352], [2.917, 7.724, 19.883], [7.059, 5.943, 19.616], [9.526, 2.497, 21.961], [5.655, 0.725, 20.067], [0.751, 0.723, 20.072], [9.012, 4.058, 16.291], [9.198, 7.749, 23.773], [6.804, 5.995, 21.768], [4.307, 4.216, 18.392], [4.961, 0.728, 16.151], [6.801, 9.499, 21.763], [1.823, 6.0, 19.617], [0.399, 9.384, 18.109], [3.236, 6.039, 18.11], [5.652, 7.732, 20.032], [6.805, 2.505, 21.766], [8.394, 6.208, 17.974], [9.793, 4.505, 17.962], [1.553, 5.993, 21.768], [2.803, 2.493, 23.354], [6.757, 7.75, 23.722], [7.03, 9.503, 19.603], [5.668, 4.254, 20.149], [8.052, 9.495, 23.347], [4.273, 9.491, 21.961], [0.139, 0.747, 22.247], [8.053, 2.495, 23.351], [5.774, 9.451, 18.086], [8.053, 5.996, 23.353], [2.802, 5.99, 23.356], [0.138, 7.746, 22.247], [3.946, 7.743, 23.778], [4.594, 0.756, 18.02], [3.951, 4.241, 23.78], [0.039, 2.426, 18.138], [5.387, 7.743, 22.25], [0.395, 7.79, 20.167], [4.275, 5.993, 21.968], [9.627, 0.502, 17.939], [1.505, 7.742, 23.723], [0.142, 4.246, 22.251], [2.876, 4.236, 19.835], [1.723, 9.391, 19.652], [9.198, 0.743, 23.772], [9.524, 9.497, 21.955], [0.412, 6.245, 18.16], [3.946, 0.738, 23.774], [1.555, 2.503, 21.767], [3.263, 9.705, 18.406], [0.373, 4.309, 20.039], [3.114, 2.127, 18.472], [4.389, 7.763, 18.356], [5.392, 4.245, 22.255], [4.75, 7.78, 16.251], [1.517, 2.614, 19.605], [1.379, 4.341, 16.679], [4.278, 2.495, 21.967], [1.551, 9.494, 21.764], [9.201, 4.244, 23.774], [5.387, 0.743, 22.248], [8.166, 4.097, 19.322], [9.584, 7.76, 18.58], [1.508, 4.246, 23.729], [8.167, 7.746, 20.009], [9.526, 5.996, 21.964], [4.105, 7.873, 11.273], [0.53, 9.356, 13.554], [5.71, 5.866, 18.148], [4.909, 7.23, 13.572], [6.844, 9.67, 15.664], [0.262, 8.974, 11.377], [7.338, 7.618, 14.511], [1.797, 0.787, 14.98], [7.003, 5.434, 16.027], [8.821, 4.718, 12.567], [9.22, 0.808, 16.099], [9.372, 0.934, 13.287], [2.375, 3.931, 14.316], [4.004, 1.883, 14.365], [0.343, 2.529, 15.736], [5.731, 2.621, 18.117]]}, "structure_after_r2SCAN": {"cell_angstrom": [10.5, 10.5, 29.0], "elements": "O O Si O O Si O Si Si O O O Si O O O O O O O O O O Si O O O O O Si Si O Si Si O O O O Si O O O O Si Si O Si Si Si O O Si Si O Si O O O Si O O O Si O Si O O Si O O O Si O O Hf O O O Hf O Hf O O O O O O Hf O O Hf O O O O O Hf O Hf O Hf O Hf O Hf Hf O Hf Hf Hf O Hf O O Hf O O Hf O Hf O Hf O O O O O O O O Hf Hf O Hf O O O O Hf O Hf O O O Ca O O O Sr Ca O O Sr Ca O Sr O Sr Ca O", "tags": "1011100100000111101111000110011001011110001000101000001011010010000110101212212112111221121111211222112222122221212121221122122111121112222112121111111111111111", "positions_angstrom": [[7.155, 6.96, 11.6], [4.267, 9.809, 8.828], [2.155, 1.264, 11.472], [10.661, 3.324, 13.389], [2.505, 2.757, 12.061], [1.011, 0.326, 6.781], [6.202, 9.382, 6.907], [6.983, 10.373, 11.607], [4.406, 6.244, 7.249], [1.91, 1.123, 5.679], [3.037, 5.492, 7.64], [6.726, 3.792, 5.22], [10.164, 8.204, 6.668], [1.169, 6.623, 9.944], [7.026, 0.287, 13.142], [2.978, 0.321, 12.562], [8.355, 2.895, 11.72], [7.624, 4.59, 7.638], [2.347, 9.089, 10.401], [6.153, 9.097, 11.049], [4.438, 4.329, 15.992], [2.916, 1.152, 10.053], [8.337, 10.475, 7.898], [10.288, 6.881, 9.209], [7.386, 8.302, 8.946], [1.912, 4.13, 9.41], [8.452, 9.566, 11.223], [5.408, 3.419, 7.501], [9.9, 5.67, 8.203], [2.168, 10.18, 13.909], [6.682, 6.765, 13.186], [10.489, 1.35, 7.486], [3.357, 1.663, 6.206], [2.111, 5.386, 10.457], [8.288, 2.269, 6.566], [1.251, 5.043, 11.859], [3.548, 5.896, 10.793], [3.071, 6.457, 15.002], [7.693, 8.169, 10.571], [9.252, 4.658, 5.716], [2.946, 2.609, 7.487], [0.332, 9.541, 6.055], [3.214, 8.946, 14.232], [2.288, 4.052, 7.815], [7.985, 3.82, 6.248], [8.599, 2.178, 9.202], [7.562, 2.508, 10.403], [4.647, 9.438, 7.287], [2.786, 10.201, 9.348], [0.233, 6.815, 6.033], [1.908, 10.267, 8.005], [6.268, 4.406, 8.491], [8.918, 1.454, 7.804], [4.84, 5.424, 5.883], [2.985, 4.939, 15.56], [10.433, 8.205, 8.282], [0.616, 0.895, 11.387], [6.57, 3.739, 9.919], [7.622, 9.087, 7.561], [9.242, 7.28, 10.402], [4.16, 0.255, 6.434], [5.475, 5.844, 8.458], [1.585, 3.82, 12.863], [4.175, 7.852, 7.04], [10.364, 5.351, 6.671], [8.543, 8.26, 6.508], [1.026, 4.237, 6.814], [4.096, 7.678, 14.681], [6.957, 5.193, 13.433], [4.233, 2.712, 5.29], [6.683, 1.159, 10.657], [5.255, 3.833, 5.905], [8.617, 1.137, 19.007], [7.265, 1.019, 23.34], [7.418, 2.783, 19.302], [7.268, 4.518, 23.35], [2.014, 1.017, 23.34], [8.785, 9.535, 17.563], [3.309, 9.759, 22.971], [3.369, 7.987, 19.522], [7.531, 6.215, 19.242], [10.035, 2.766, 21.581], [6.126, 1.0, 19.689], [1.243, 0.986, 19.708], [9.524, 4.311, 15.936], [9.706, 8.018, 23.392], [7.313, 6.265, 21.388], [4.754, 4.458, 18.083], [5.38, 0.957, 15.816], [7.31, 9.768, 21.383], [2.272, 6.259, 19.24], [0.846, 9.645, 17.728], [3.696, 6.269, 17.78], [6.136, 7.988, 19.683], [7.314, 2.775, 21.386], [8.847, 6.45, 17.609], [10.275, 4.777, 17.613], [2.062, 6.263, 21.388], [3.312, 2.762, 22.974], [7.266, 8.02, 23.341], [7.497, 9.757, 19.235], [6.141, 4.509, 19.774], [8.561, 9.765, 22.966], [4.782, 9.761, 21.581], [0.648, 1.016, 21.866], [8.562, 2.764, 22.97], [6.204, 9.684, 17.747], [8.562, 6.265, 22.973], [3.31, 6.26, 22.976], [0.647, 8.015, 21.867], [4.455, 8.012, 23.398], [5.05, 1.018, 17.677], [4.46, 4.511, 23.4], [0.425, 2.648, 17.837], [5.896, 8.013, 21.87], [0.859, 8.049, 19.78], [4.784, 6.263, 21.587], [10.052, 0.739, 17.582], [2.014, 8.012, 23.343], [0.651, 4.516, 21.871], [3.336, 4.495, 19.515], [2.165, 9.657, 19.27], [9.706, 1.013, 23.392], [10.033, 9.767, 21.575], [0.88, 6.537, 17.763], [4.454, 1.007, 23.394], [2.064, 2.772, 21.387], [3.715, 9.986, 18.073], [0.842, 4.59, 19.657], [3.599, 2.406, 18.135], [4.821, 8.018, 18.046], [5.901, 4.515, 21.874], [5.008, 8.042, 15.955], [1.975, 2.882, 19.22], [1.85, 4.473, 16.62], [4.787, 2.765, 21.587], [2.06, 9.764, 21.384], [9.71, 4.514, 23.394], [5.896, 1.013, 21.868], [8.63, 4.355, 18.958], [10.039, 8.018, 18.186], [2.017, 4.515, 23.349], [8.648, 8.009, 19.637], [10.034, 6.266, 21.584], [4.194, 7.933, 11.12], [0.727, 9.612, 13.503], [6.157, 6.139, 17.803], [5.068, 7.263, 13.376], [7.084, 9.676, 15.384], [0.325, 9.119, 11.35], [7.552, 7.559, 14.271], [2.2, 0.957, 14.898], [7.381, 5.386, 15.788], [8.987, 4.811, 12.407], [9.613, 1.108, 15.78], [9.49, 1.133, 13.201], [2.554, 4.077, 14.175], [4.361, 2.06, 14.043], [0.794, 2.721, 15.498], [6.221, 2.899, 17.725]]}, "run_times": ["melt and quench of 2 cells with the learned potential PET-MAD, 64 runs (160 atoms): 1,929 to 5,325 s each on 4 vCPUs (AMD EPYC, Intel Xeon).", "r²SCAN relaxation, 127 runs (160 atoms): 106 to 887 s each on 16 vCPUs (AMD EPYC, Intel Xeon).", "HSE06 single point, 4 runs (160 atoms): 398 to 723 s each on 16 vCPUs (AMD EPYC, Intel Xeon)."]}